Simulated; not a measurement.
{"formula": "Sc4InSbN2", "space_group": "P-6m2", "property": "electric field gradients and quadrupole couplings", "method": {"name": "r²SCAN", "program": "dft", "known_error": "In our tests on 74 crystals, 83 quadrupole couplings of various elements lay typically 10% from the measured ones, and within 25% four times in five, though small ones can be far off."}, "notes": ["The gradients are for atoms at rest. Vzz is the tensor's principal value of largest size. A coupling is the size of eQVzz/h, for the isotope's tabulated quadrupole moment Q (Stone, IAEA, INDC(NDS)-0833, 2021). A site's number counts its element's sites in the structure's order.", "Spin–orbit coupling is left out, which can move the gradients at and beside In and Sb. In our tests it moved some heavy elements' by next to nothing, and Bi's in Bi₂Se₃ by over half."], "caution": "Some of these results are doubtful; see the notes after them.", "values": {"sites": {"Sc1": {"Vzz_1e21_V_per_m2": 1.19, "asymmetry": 0.0, "isotope": "45Sc", "quadrupole_coupling_size_MHz": 6.31, "highest_NQR_line_MHz": 1.35}, "Sc2": {"Vzz_1e21_V_per_m2": 1.25, "asymmetry": 0.0, "isotope": "45Sc", "quadrupole_coupling_size_MHz": 6.64, "highest_NQR_line_MHz": 1.42}, "In": {"Vzz_1e21_V_per_m2": -28.2, "asymmetry": 0.0, "isotope": "115In", "quadrupole_coupling_size_MHz": 526, "highest_NQR_line_MHz": 87.6}, "Sb": {"Vzz_1e21_V_per_m2": -30.7, "asymmetry": 0.0, "Vzz_axis": "along c", "isotope": "121Sb", "quadrupole_coupling_size_MHz": 402, "highest_NQR_line_MHz": 121}, "N": {"Vzz_1e21_V_per_m2": 0.15, "asymmetry": 0.0, "isotope": "14N", "quadrupole_coupling_size_MHz": 0.074, "highest_NQR_line_MHz": 0.056}}}, "structure": {"cell": {"a": 3.306, "c": 14.374}, "sites": [["Sc", "2g", 0, 0, 0.337], ["Sc", "2h", "1/3", "2/3", 0.1728], ["In", "1a", 0, 0, 0], ["Sb", "1d", "1/3", "2/3", 0.5], ["N", "2i", "2/3", "1/3", 0.2561]], "relaxed_in": "r²SCAN", "starting_structure": "a calculated one from the Open Quantum Materials Database"}, "ground_state": {"method": "r²SCAN", "program": "dft", "energy_above_hull_meV_per_atom": 138, "magnetic_order": "none"}, "notes_on_the_results": {"notes": ["By Löwdin's projections, Sb's p orbital along the axis of Vzz holds 1.45 electrons, and the two across it 1.10 each on average. These counts move charge from anions to cations, so they compare only between sites with like neighbours, and to about 0.03 electron. In our tests such counts followed large changes of a gradient, but not always those of about 10%.", "At Sc1, Sc2, In and N, a coarser mesh of k-points may change the gradient by up to a quarter, or by 0.04 × 10²¹ V/m² where it is small."]}, "run_times": {"this_property": ["r²SCAN single point with electric field gradients (8 atoms, 3,750 k-points): 24 s on 16 vCPUs (Intel Xeon).", "r²SCAN single point with electric field gradients (8 atoms, 1,805 k-points): 59 s on 4 vCPUs (Intel Xeon).", "r²SCAN single point (8 atoms, 900 k-points): 34 s on 4 vCPUs (Intel Xeon).", "Together these used 13 vCPU-minutes."]}}